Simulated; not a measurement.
{"formula": "C26H30Cu2N4O10", "space_group": "P-1", "property": "relaxed structure and formation energy", "method": {"name": "r²SCAN+rVV10", "program": "dft", "known_error": "On molecular and organic crystals with hydrogen in our tests, none with a Hubbard U, it put 14 formation energies 0.1 eV per atom below their measured enthalpies, and made volumes 5% too small, on average. Its competing phases and elements may have used one too. Put on one zero, their energies agreed within 0.13 meV per atom in nine of ten, but about one magnetic run in fifty ended in another state."}, "notes": ["The hull is built from a list of measured and predicted phases of these elements, in the same method. Most of those were relaxed by a learned potential and then loosely by DFT, which in a few left the potential's cell as it was.", "In our tests the cohesive energies of 22 transition metals missed by 0.4 eV per atom on average, and a compound carries its elements' errors in proportion.", "The formation energy leaves out zero-point energy, which matters with so much hydrogen, and in our tests those of compounds rich in N–H bonds lay 0.06 to 0.19 eV per atom below their measured enthalpies.", "An organic compound can lie far above the hull and still keep, since its bonds change only over high barriers.", "The groups are judged by their atoms' distances, and leave out bonds to metals.", "A label such as N1 counts that element's sites, in the structure's order.", "The formation energy is relative to N₂ molecules, H₂ molecules, fcc Cu, graphite and O₂ molecules.", "Our list of phases has no other structure of this formula, so none was compared.", "r²SCAN binds monovalent Cu in oxides too weakly against divalent Cu and the metal, by about 0.1 eV for each Cu atom in our test against measurement. So it makes Cu₂O unstable against CuO and Cu, though the real one is stable.", "Without a U, the gap in r²SCAN+rVV10 of a compound with moments on an open d shell can be several times too narrow.", "r²SCAN+rVV10 can choose the wrong magnetic order, or give one to a crystal that really has none."], "structure": {"cell": {"a": 8.358, "b": 8.44, "c": 10.898, "alpha": 69.17, "beta": 67.89, "gamma": 75.51}, "sites": [["N", "2i", 0.183, 0.3296, 0.0326], ["N", "2i", 0.2343, 0.9023, 0.1905], ["H", "2i", 0.0232, 0.6484, 0.0375], ["H", "2i", 0.0407, 0.9626, 0.1019], ["H", "2i", 0.0813, 0.6351, 0.8663], ["H", "2i", 0.1133, 0.5483, 0.3384], ["H", "2i", 0.1912, 0.4617, 0.5473], ["H", "2i", 0.2014, 0.2813, 0.1268], ["H", "2i", 0.2319, 0.8691, 0.8924], ["H", "2i", 0.3115, 0.4457, 0.2486], ["H", "2i", 0.358, 0.5631, 0.4079], ["H", "2i", 0.361, 0.1777, 0.5476], ["H", "2i", 0.3686, 0.615, 0.696], ["H", "2i", 0.4419, 0.7962, 0.691], ["H", "2i", 0.4434, 0.8319, 0.264], ["H", "2i", 0.4677, 0.3141, 0.5685], ["H", "2i", 0.4607, 0.2568, 0.1229], ["Cu", "2i", 0.0727, 0.973, 0.3814], ["C", "2i", 0.0082, 0.4026, 0.0287], ["C", "2i", 0.1318, 0.2783, 0.4025], ["C", "2i", 0.1767, 0.9108, 0.0888], ["C", "2i", 0.2152, 0.4388, 0.3508], ["C", "2i", 0.2586, 0.8461, 0.5856], ["C", "2i", 0.2827, 0.857, 0.9738], ["C", "2i", 0.2953, 0.4472, 0.453], ["C", "2i", 0.3083, 0.3053, 0.917], ["C", "2i", 0.3995, 0.8362, 0.1812], ["C", "2i", 0.4143, 0.7377, 0.6275], ["C", "2i", 0.4259, 0.2928, 0.4931], ["C", "2i", 0.4543, 0.7866, 0.9657], ["C", "2i", 0.4857, 0.2263, 0.9275], ["O", "2i", 0.0382, 0.2365, 0.5272], ["O", "2i", 0.1346, 0.9052, 0.6756], ["O", "2i", 0.1629, 0.1943, 0.3176], ["O", "2i", 0.2598, 0.8662, 0.4649], ["O", "2i", 0.2814, 0.3466, 0.8052]], "relaxed_in": "r²SCAN+rVV10", "before_relaxation": {"source": "a measured one from the Crystallography Open Database", "space_group": "P-1", "cell": {"a": 8.435, "b": 8.653, "c": 11.013, "alpha": 69.43, "beta": 67.61, "gamma": 74.8}, "sites": [["N", "2i", 0.1845, 0.334, 0.0314], ["N", "2i", 0.2351, 0.8997, 0.1902], ["H", "2i", 0.0207, 0.6409, 0.0263], ["H", "2i", 0.0671, 0.9618, 0.0925], ["H", "2i", 0.0716, 0.6227, 0.8788], ["H", "2i", 0.1297, 0.5208, 0.3405], ["H", "2i", 0.1994, 0.4433, 0.5403], ["H", "2i", 0.2082, 0.3084, 0.1061], ["H", "2i", 0.2448, 0.8795, 0.9019], ["H", "2i", 0.3069, 0.4249, 0.2687], ["H", "2i", 0.3462, 0.5338, 0.4188], ["H", "2i", 0.3739, 0.1849, 0.5343], ["H", "2i", 0.3798, 0.6309, 0.6818], ["H", "2i", 0.4382, 0.7904, 0.6778], ["H", "2i", 0.4383, 0.8186, 0.2521], ["H", "2i", 0.4613, 0.3003, 0.5641], ["H", "2i", 0.4706, 0.2422, 0.1116], ["Cu", "2i", 0.0745, 0.9737, 0.3781], ["C", "2i", 0.009, 0.406, 0.0289], ["C", "2i", 0.133, 0.2681, 0.405], ["C", "2i", 0.1814, 0.915, 0.087], ["C", "2i", 0.216, 0.4233, 0.3556], ["C", "2i", 0.255, 0.8458, 0.5847], ["C", "2i", 0.2867, 0.8649, 0.9726], ["C", "2i", 0.2931, 0.4331, 0.4571], ["C", "2i", 0.3094, 0.3074, 0.918], ["C", "2i", 0.399, 0.8296, 0.1807], ["C", "2i", 0.4109, 0.7396, 0.6238], ["C", "2i", 0.4274, 0.2855, 0.4945], ["C", "2i", 0.4557, 0.7926, 0.9647], ["C", "2i", 0.4862, 0.2274, 0.9285], ["O", "2i", 0.0396, 0.2267, 0.5281], ["O", "2i", 0.1328, 0.9031, 0.674], ["O", "2i", 0.1634, 0.1878, 0.3201], ["O", "2i", 0.2557, 0.8667, 0.4655], ["O", "2i", 0.283, 0.3478, 0.8088]]}}, "values": {"formation_energy_eV_per_atom": -0.35, "energy_above_hull_meV_per_atom": 170, "cohesive_energy_eV_per_atom": 4.88, "band_gap_eV": 1.5, "gap_is_direct": true, "least_direct_gap_eV": 1.5, "density_g_per_cm3": 1.73, "volume_Å3_per_atom": 9.16, "magnetic_order": "antiferromagnetic", "kind_of_order_is_decided_in_this_method": true, "net_moment_μB_per_formula_unit": 0.0, "covalent_groups_of_non_metals_per_formula_unit": {"C14H14N4O2": 1, "C6H8O4": 2}, "dimensions_of_bonding": 2, "is_polar": false, "nearest_neighbours_Å": {"N–H": 1.02, "H–C": 1.08, "C–O": 1.23, "N–C": 1.33, "C–C": 1.39, "Cu–O": 1.96}, "neighbours": {"N1": "1 H at 1.02 Å and 2 C at 1.34 and 1.45 Å (C–N–C 120°)", "N2": "2 C at 1.33 and 1.34 Å (118° apart) and 1 Cu at 2.21 Å", "H1, H2, H3, H4, H5, H7, H8, H9, H10, H11, H12, H13, H14 and H15": "1 C at 1.08 to 1.10 Å", "H6": "1 N at 1.02 Å, facing 1 O at 1.87 Å (N–H···O 163°)", "Cu": "4 O (1 at 1.96, 1 at 1.97 and 2 at 1.98 Å), 1 N at 2.21 Å and 1 Cu at 2.56 Å [CuO₄N square pyramid]", "C1": "2 H at 1.09 Å (109° apart), 1 N at 1.45 Å and 1 C at 1.53 Å (N–C–C 111°)", "C2 and C5": "2 O at 1.26 to 1.27 Å (125° apart) and 1 C at 1.51 to 1.52 Å", "C3 and C9": "1 H at 1.08 to 1.09 Å, 1 N at 1.33 to 1.34 Å and 1 C at 1.39 Å (N–C–C 123 to 124°)", "C4, C7, C10 and C11": "2 H at 1.09 to 1.10 Å (106 to 107° apart) and 2 C at 1.51 to 1.53 Å (C–C–C 112 to 115°)", "C6 and C12": "1 H at 1.08 Å and 2 C at 1.39 Å (C–C–C 119°)", "C8": "1 O at 1.23 Å, 1 N at 1.34 Å and 1 C at 1.50 Å", "C13": "3 C (2 at 1.39 and 1 at 1.50 Å)", "O1, O2, O3 and O4": "1 C at 1.26 to 1.27 Å and 1 Cu at 1.96 to 1.98 Å (C–O–Cu 115 to 129°)", "O5": "1 C at 1.23 Å"}, "lowest_mixture_of_other_formulas": [{"formula": "C", "share_of_atoms": 0.354}, {"formula": "NH3·H2O", "space_group": "Pbca", "share_of_atoms": 0.292, "formation_energy_eV_per_atom": -0.675}, {"formula": "H2O", "space_group": "R-3", "share_of_atoms": 0.208, "formation_energy_eV_per_atom": -1.067, "structure_is_from": "the Materials Project"}, {"formula": "(NH4)2CO3·H2O", "space_group": "Pnma", "share_of_atoms": 0.118, "formation_energy_eV_per_atom": -0.855, "structure_is_from": "OQMD"}, {"formula": "Cu", "share_of_atoms": 0.028}], "energy_above_that_mixture_meV_per_atom": 170}, "measured": ["Measured at an unlisted temperature: a = 8.435 Å, b = 8.653 Å, c = 11.013 Å, α = 69.43°, β = 67.61° and γ = 74.80° (Zhang et al., Dalton Transactions, 2022; COD 7711559). The relaxed volume is 4.1% smaller. In the measured cell, the relaxed fractional coordinates put every atom but H within 0.13 Å of its measured place, and every H within 0.27 Å. A measured place of H is often rough, above all where it was found with X-rays, which hardly see H and put it too near the atom that it is bonded to."], "notes_on_the_results": {"notes": ["DFT reaches this structure both by itself and after a learned potential has taken the relaxation's first steps. No distortion of lower symmetry was looked for, except any that an order of spins or orbitals brings, so the crystal may be unstable against one.", "The strongest bonds, judged by their lengths, form layers, and the shortest contact between those is H–O at 1.87 Å. Between atoms other than H it is N–O at 2.86 Å.", "The band gap is direct, at the zone-boundary point k = (0.5, 0, 0.5). The valence bands are as high at the zone-boundary point k = (0.5, 0.5, 0.5), to within 0.01 eV. Here k is in the reciprocal axes of the conventional cell."]}, "run_times": {"relaxation_and_ground_state": ["The learned potential PET-MAD, first guess at the structure, which DFT may not use (72 atoms): 37 s on 4 vCPUs (Intel Xeon).", "r²SCAN+rVV10 single point, 25 runs: from 12 s (72 atoms, 18 k-points, light settings) to 44 s (72 atoms, 18 k-points, spin-polarised, light settings) on 16 vCPUs (AMD EPYC), summing to 10 min.", "r²SCAN+rVV10 relaxation, 5 runs (72 atoms, spin-polarised): from 51 s (12 k-points, 11 steps) to 2.6 min (36 k-points, 16 steps) on 16 vCPUs (AMD EPYC), summing to 9.4 min.", "r²SCAN+rVV10 single point with band energies, 2 runs (72 atoms, 72 k-points, spin-polarised): 3.8 min (bands at 77 k-points) and 3.8 min (bands at 66 k-points) on 16 vCPUs (AMD EPYC).", "Together these used 7.3 vCPU-hours."]}}